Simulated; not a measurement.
{"material": "amorphous SiO₂/largely crystalline HfO₂ with an oxide layer of 75% C and 25% Lu", "family": "dipole layers between amorphous silica and largely crystalline hafnia", "design": {"dopant": "Lu", "codopant": "C", "share": 75}, "added_cations_1e14_per_cm2": {"C": 5.44, "Lu": 1.81}, "method": "Learned potentials made this structure. NEP89 quenched the two films, and PET-MAD relaxed them, and then, with every mass set to 25 u, melted the middle of the stack at 5000 K, held it at 3200 K for 4.5 ps, cooled it to 1400 K in 9 ps and then to 100 K, and relaxed it. r²SCAN at 500 eV (PAW, Γ point, dipole correction) then relaxed it for up to 12 steps, towards 0.12 eV/Å. Atoms tagged 0 stayed where the potentials put them, and those tagged 2 moved as one body. The undoped stacks' and crystalline oxides' values were calculated beforehand in the DFT code, with the same PAW files. A threshold shift is the vacuum step of a blank, which is the same stack with a layer of HfO₂, less this stack's. In trials with C alone, no chain of bonds joined the silica to the hafnia in 12 of 16 cells. The shift of such a cell is that of two separate faces with the oxide between them, and not of a bonded gate stack. About half of the carbon was free CO₂.", "check_against_measurements": "This method missed its check: for six elements, differences between mean shifts were 0.32 V off, where 0.25 was allowed and predicting no change gives 0.44. That supports a large change's direction, and not its size. The other quantities are unchecked. No measured shift was compared for C. No measured shift was compared for Lu.", "limits": "There is no silicon channel, gate metal or fixed charge, and the layer was put at the interface by hand. The potentials have no explicit long-range electrostatics. PET-MAD's energies favour large dipoles more than r²SCAN's do, so it probably exaggerates differences between layers. The slab's free faces can set its gap. The melt's height is fixed by an assumed volume for each oxide, which the added thickness mostly repeats.", "note": "This is one small glass. Its step scatters from glass to glass by 0.6 to 1.2 V, depending on the layer, so only the mean of many is a prediction. A state's shares are as the DFT code divides it among the atoms, and another division would give other shares.", "zero_of_the_shifts": "The blank only adds HfO₂ to HfO₂, which should shift nothing, yet its vacuum step lies 0.26 ± 0.05 V from that of the stack with no layer, for an unknown cause. So the zero of these shifts is unsure by about that much, and those from the blank were mostly more negative than the measured ones.", "threshold_shift_of_all_cells_V": {"mean": -0.466, "standard_error": 0.112, "cells": 119, "mean_from_the_stack_with_no_layer": -0.196}, "r2SCAN": {"vacuum_step_hafnia_less_silica_eV": -2.013, "slab_gap_eV": 4.017, "highest_filled_state_shares": {"O": 0.93, "Si": 0.0, "Hf": 0.02, "Lu": 0.01, "C": 0.03}, "lowest_empty_state_shares": {"O": 0.39, "Si": 0.0, "Hf": 0.61, "Lu": 0.0, "C": 0.0}, "threshold_shift_V": 0.369, "largest_force_left_eV_per_angstrom": 0.789, "dopants": {"C": {"effective_coordination_number": 2.19, "oxygen_bond_angstrom": 1.196, "share_of_its_oxygens_on_Si": 0.0, "share_of_its_oxygens_on_Hf": 0.36}, "Lu": {"effective_coordination_number": 5.35, "oxygen_bond_angstrom": 2.201, "share_of_its_oxygens_on_Si": 0.25, "share_of_its_oxygens_on_Hf": 0.67}}, "Si_O_Si_bridges": 47, "oxygens_on_one_Si": 2, "O_O_bonds": 0}, "structure_from_the_learned_potentials": {"cell_angstrom": [10.5, 10.5, 30.0], "elements": "O O O O O O Si Si Si O O O Si O Si Si Si Si O O O O O Si O O O Si O O Si O O O Si O O O Si O O Si O O O O O Si Si O Si O O O O O Si O O Si O Si O Si Si Si O O Si O O O O Hf Hf O Hf Hf O O Hf O O O Hf O O O O O O O Hf O Hf O O O O O Hf Hf O O O Hf Hf Hf O Hf O Hf O O O Hf O Hf O O O O O Hf O O O O O Hf O O Hf O Hf O O O Hf O O Hf Hf O O Lu O O Lu O C O O C O C O O O C C O O O O O C", "tags": "11001100000011010001100001110101101101101100000100001011100001010101011112222112122221212122212121222122211211112112121221211112221211111111221211111111111111111111111", "positions_angstrom": [[0.842, 5.013, 11.95], [3.055, 5.31, 10.482], [2.245, 6.961, 5.968], [9.739, 0.756, 5.181], [0.767, 0.988, 11.096], [7.308, 10.155, 9.966], [4.377, 3.445, 6.749], [8.325, 4.834, 6.53], [2.793, 5.748, 6.896], [3.972, 4.904, 6.117], [1.731, 2.239, 8.819], [9.006, 8.667, 5.509], [4.953, 0.288, 12.136], [3.958, 9.611, 12.605], [6.05, 4.673, 8.757], [7.8, 0.248, 11.413], [5.438, 9.182, 6.585], [8.047, 7.608, 6.306], [8.058, 1.578, 6.952], [2.29, 2.938, 11.202], [3.541, 7.808, 10.665], [2.16, 9.079, 7.718], [0.265, 2.458, 6.758], [9.608, 6.411, 8.54], [4.755, 3.789, 8.309], [7.017, 3.904, 9.813], [3.055, 7.175, 13.268], [0.329, 9.95, 11.289], [3.973, 8.956, 5.91], [8.629, 4.336, 11.879], [6.451, 1.424, 6.83], [7.868, 1.882, 11.346], [3.4, 4.298, 12.908], [10.213, 9.863, 7.388], [9.989, 4.696, 11.056], [10.366, 3.36, 10.205], [1.187, 9.284, 5.311], [5.448, 6.008, 9.517], [4.809, 3.319, 13.22], [9.506, 5.06, 7.642], [9.6, 5.956, 10.096], [2.374, 4.469, 11.643], [5.422, 9.258, 8.228], [1.712, 4.614, 7.368], [3.032, 2.526, 6.635], [6.487, 8.022, 6.179], [5.645, 2.652, 6.118], [3.875, 6.489, 9.742], [9.346, 2.083, 6.092], [3.34, 6.514, 8.209], [2.411, 8.58, 6.182], [6.914, 4.845, 7.376], [6.544, 10.419, 12.426], [8.411, 7.38, 7.915], [0.316, 9.363, 9.81], [9.252, 10.075, 11.804], [1.122, 2.323, 10.299], [0.404, 7.352, 8.312], [8.251, 6.157, 5.592], [1.647, 2.975, 7.39], [6.047, 0.08, 6.026], [2.983, 8.351, 12.176], [5.942, 1.275, 8.362], [7.368, 3.433, 11.325], [10.173, 9.781, 5.767], [5.847, 10.449, 9.28], [8.738, 3.546, 5.608], [4.832, 0.328, 10.495], [0.667, 8.96, 8.332], [6.063, 3.715, 12.239], [1.446, 9.05, 12.07], [4.586, 1.721, 12.876], [0.346, 6.561, 18.415], [2.076, 4.449, 23.286], [9.074, 4.443, 23.293], [0.325, 0.307, 22.995], [0.33, 7.032, 24.388], [8.722, 5.75, 18.642], [5.686, 9.542, 21.118], [7.328, 5.558, 23.008], [1.937, 0.186, 19.469], [7.328, 0.309, 23.002], [5.579, 5.889, 24.819], [0.309, 3.029, 22.804], [3.826, 1.779, 24.388], [2.26, 1.788, 20.631], [2.075, 0.639, 24.805], [5.259, 1.906, 20.27], [5.573, 3.077, 24.772], [8.386, 7.512, 13.02], [2.085, 8.332, 24.751], [3.844, 8.281, 22.799], [0.321, 1.781, 24.387], [1.947, 1.244, 17.714], [3.834, 7.034, 24.387], [10.448, 1.59, 19.548], [9.08, 8.33, 24.765], [1.083, 3.942, 18.882], [2.08, 5.892, 24.811], [2.068, 3.079, 24.754], [5.58, 9.694, 23.283], [2.372, 5.675, 18.478], [9.076, 0.634, 24.812], [3.829, 0.309, 22.993], [5.584, 8.331, 24.762], [7.234, 3.071, 20.638], [7.392, 8.066, 20.596], [5.579, 4.443, 23.295], [3.348, 1.378, 15.946], [3.746, 3.163, 20.717], [2.1, 4.303, 21.256], [5.51, 5.667, 19.504], [5.571, 0.634, 24.81], [2.672, 5.615, 16.591], [5.539, 7.02, 20.969], [7.324, 1.78, 24.395], [5.55, 4.285, 21.191], [9.075, 9.693, 23.286], [1.45, 2.598, 16.07], [9.083, 5.887, 24.816], [3.834, 3.03, 22.806], [8.271, 0.934, 14.454], [3.832, 5.556, 23.003], [5.762, 0.154, 19.508], [7.325, 9.418, 18.998], [7.113, 4.348, 19.135], [7.63, 1.312, 19.836], [9.067, 3.077, 24.77], [7.322, 3.027, 22.81], [2.078, 9.698, 23.279], [8.981, 9.41, 21.079], [0.326, 5.555, 23.002], [3.75, 8.116, 20.554], [2.111, 9.446, 21.137], [9.078, 0.064, 19.05], [9.11, 3.876, 21.026], [2.158, 6.927, 20.34], [4.083, 6.942, 18.801], [10.469, 2.625, 17.522], [8.986, 6.762, 20.442], [0.324, 8.28, 22.802], [7.332, 7.034, 24.394], [0.523, 3.162, 20.663], [7.334, 8.278, 22.804], [9.137, 7.235, 17.224], [3.563, 5.678, 14.72], [0.718, 7.895, 16.608], [5.596, 6.667, 15.394], [0.308, 7.956, 20.636], [9.288, 4.157, 17.599], [6.605, 6.066, 15.378], [3.835, 9.846, 19.23], [0.348, 9.498, 19.094], [2.336, 1.728, 16.494], [6.246, 7.11, 12.225], [7.322, 7.318, 12.604], [9.273, 1.015, 17.353], [4.999, 3.987, 14.654], [5.599, 9.871, 15.262], [8.852, 1.86, 14.816], [5.632, 10.467, 16.236], [5.727, 0.548, 17.249], [7.619, 5.536, 15.38], [6.998, 6.836, 18.813], [3.889, 4.359, 19.106], [9.426, 2.814, 15.158], [10.439, 7.311, 17.306]]}, "structure_after_r2SCAN": {"cell_angstrom": [10.5, 10.5, 30.0], "elements": "O O O O O O Si Si Si O O O Si O Si Si Si Si O O O O O Si O O O Si O O Si O O O Si O O O Si O O Si O O O O O Si Si O Si O O O O O Si O O Si O Si O Si Si Si O O Si O O O O Hf Hf O Hf Hf O O Hf O O O Hf O O O O O O O Hf O Hf O O O O O Hf Hf O O O Hf Hf Hf O Hf O Hf O O O Hf O Hf O O O O O Hf O O O O O Hf O O Hf O Hf O O O Hf O O Hf Hf O O Lu O O Lu O C O O C O C O O O C C O O O O O C", "tags": "11001100000011010001100001110101101101101100000100001011100001010101011112222112122221212122212121222122211211112112121221211112221211111111221211111111111111111111111", "positions_angstrom": [[0.873, 5.017, 11.956], [3.077, 5.353, 10.506], [2.245, 6.961, 5.968], [9.739, 0.756, 5.181], [0.792, 1.003, 11.098], [7.335, 10.139, 9.948], [4.377, 3.445, 6.749], [8.325, 4.834, 6.53], [2.793, 5.748, 6.896], [3.972, 4.904, 6.117], [1.731, 2.239, 8.819], [9.006, 8.667, 5.509], [5.01, 0.29, 12.122], [4.013, 9.619, 12.597], [6.05, 4.673, 8.757], [7.841, 0.246, 11.385], [5.438, 9.182, 6.585], [8.047, 7.608, 6.306], [8.058, 1.578, 6.952], [2.319, 2.961, 11.191], [3.591, 7.858, 10.608], [2.16, 9.079, 7.718], [0.265, 2.458, 6.758], [9.608, 6.411, 8.54], [4.755, 3.789, 8.309], [7.07, 3.91, 9.765], [3.14, 7.185, 13.162], [0.358, 9.964, 11.283], [3.973, 8.956, 5.91], [8.66, 4.322, 11.873], [6.451, 1.424, 6.83], [7.922, 1.874, 11.283], [3.481, 4.289, 12.886], [10.213, 9.863, 7.388], [10.022, 4.707, 11.059], [10.396, 3.377, 10.204], [1.187, 9.284, 5.311], [5.462, 6.01, 9.518], [4.887, 3.302, 13.162], [9.506, 5.06, 7.642], [9.615, 5.959, 10.098], [2.41, 4.485, 11.654], [5.422, 9.258, 8.228], [1.712, 4.614, 7.368], [3.032, 2.526, 6.635], [6.487, 8.022, 6.179], [5.645, 2.652, 6.118], [3.896, 6.506, 9.728], [9.346, 2.083, 6.092], [3.34, 6.514, 8.209], [2.411, 8.58, 6.182], [6.914, 4.845, 7.376], [6.601, 10.437, 12.42], [8.411, 7.38, 7.915], [0.32, 9.382, 9.804], [9.284, 10.076, 11.805], [1.146, 2.338, 10.303], [0.404, 7.352, 8.312], [8.251, 6.157, 5.592], [1.647, 2.975, 7.39], [6.047, 0.08, 6.026], [3.035, 8.389, 12.113], [5.942, 1.275, 8.362], [7.42, 3.419, 11.266], [10.173, 9.781, 5.767], [5.871, 10.442, 9.269], [8.738, 3.546, 5.608], [4.87, 0.317, 10.489], [0.667, 8.96, 8.332], [6.092, 3.688, 12.132], [1.498, 9.071, 12.039], [4.632, 1.719, 12.835], [1.047, 6.778, 18.248], [2.831, 4.686, 22.99], [9.828, 4.68, 22.996], [1.08, 0.545, 22.699], [1.085, 7.27, 24.092], [9.451, 5.863, 18.45], [6.429, 9.774, 20.818], [8.083, 5.795, 22.712], [2.684, 0.392, 19.173], [8.083, 0.546, 22.705], [6.334, 6.126, 24.523], [1.064, 3.266, 22.508], [4.581, 2.017, 24.091], [3.015, 1.993, 20.336], [2.83, 0.877, 24.508], [6.034, 2.121, 19.995], [6.328, 3.314, 24.476], [8.628, 7.284, 12.829], [2.84, 8.57, 24.455], [4.599, 8.519, 22.503], [1.076, 2.018, 24.09], [2.685, 1.468, 17.43], [4.59, 7.272, 24.091], [11.197, 1.765, 19.27], [9.835, 8.567, 24.468], [1.828, 4.106, 18.609], [2.836, 6.13, 24.514], [2.823, 3.316, 24.458], [6.335, 9.932, 22.987], [3.055, 5.854, 18.368], [9.831, 0.872, 24.516], [4.584, 0.546, 22.697], [6.34, 8.568, 24.466], [7.963, 3.265, 20.342], [8.134, 8.278, 20.319], [6.334, 4.681, 22.999], [4.041, 1.476, 15.629], [4.504, 3.358, 20.43], [2.851, 4.517, 20.946], [6.241, 5.892, 19.234], [6.326, 0.871, 24.514], [3.191, 5.823, 16.487], [6.285, 7.243, 20.705], [8.079, 2.018, 24.098], [6.293, 4.512, 20.905], [9.83, 9.931, 22.989], [2.187, 2.759, 15.734], [9.838, 6.124, 24.52], [4.589, 3.267, 22.51], [8.337, 1.474, 14.447], [4.587, 5.794, 22.706], [6.532, 0.378, 19.201], [8.07, 9.615, 18.705], [7.809, 4.522, 18.841], [8.381, 1.52, 19.517], [9.822, 3.315, 24.474], [8.077, 3.265, 22.513], [2.833, 9.936, 22.983], [9.732, 9.638, 20.784], [1.081, 5.792, 22.706], [4.51, 8.359, 20.277], [2.863, 9.682, 20.848], [9.83, 0.252, 18.752], [9.853, 4.098, 20.684], [2.914, 7.153, 20.156], [4.801, 7.156, 18.565], [11.226, 2.778, 17.23], [9.706, 6.968, 20.227], [1.079, 8.517, 22.506], [8.087, 7.272, 24.098], [1.272, 3.343, 20.372], [8.089, 8.516, 22.508], [9.859, 7.192, 16.899], [3.891, 5.776, 14.563], [1.383, 8.069, 16.385], [6.046, 6.549, 15.307], [1.038, 8.162, 20.337], [10.025, 4.268, 17.403], [6.931, 5.77, 15.342], [4.587, 10.073, 18.936], [1.108, 9.697, 18.799], [3.056, 1.888, 16.182], [6.386, 6.909, 12.35], [7.513, 7.101, 12.573], [10.04, 1.177, 17.052], [5.191, 4.006, 14.558], [5.857, 9.841, 15.21], [9.202, 2.208, 14.673], [6.076, 10.556, 16.064], [6.406, 0.76, 16.952], [7.851, 5.084, 15.403], [7.759, 7.02, 18.572], [4.645, 4.553, 18.83], [10.069, 2.963, 14.87], [11.133, 7.421, 17.053]]}, "run_times": ["melt and quench of 2 cells with the learned potential PET-MAD, 64 runs (167 atoms): 2,391 to 5,762 s each on 4 vCPUs (AMD EPYC, Intel Xeon).", "r²SCAN relaxation, 122 runs (167 atoms): 195 to 1,183 s each on 16 vCPUs (AMD EPYC, Intel Xeon).", "HSE06 single point, 4 runs (167 atoms): 502 to 599 s each on 16 vCPUs (AMD EPYC).", "r²SCAN relaxation (167 atoms): 534 s on 16 vCPUs (AMD EPYC)."]}